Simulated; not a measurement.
{"formula": "CsK2CeBr8", "space_group": "P2/m", "property": "Bader charges", "method": {"name": "r²SCAN+rVV10, with Bader's analysis of the density", "program": "our DFT code", "known_error": "In our tests on over 100 crystals, our DFT code's and VASP's mean charges of an element differed by 0.01 e in the median, and by about 0.3 e at most, in perchlorates, where our DFT code's match a calculation with all the electrons."}, "notes": ["Sites are numbered by element in the order of the structure's list, and are given only where an element's atoms differ by 0.05 e or more.", "A Bader charge is not an oxidation state: in a salt it's usually smaller, and in an alloy it also counts how the atoms share the space.", "Our own script averages the atoms' charges, and gives any maximum of the density on a bond between two like atoms of a non-metal or metalloid to those atoms.", "Electrons between the atoms, as in an electride, count as an atom's unless the density has a maximum there.", "The remaining notes are on the crystal's structure and ground state.", "r²SCAN leaves the 4f electron of trivalent Ce at the Fermi level, which can make an insulator a metal. A partly filled 4f shell has several states in r²SCAN, and a calculation can end in one that is up to 0.1 eV per atom above the lowest."], "caution": "The crystal's structure or ground state is in some doubt; see the notes after the results.", "values": {"mean_charges_e": {"Cs": 0.87, "K": 0.86, "Ce": 2.03, "Br": -0.58}, "charges_of_unlike_sites_e": {"Br1": -0.64, "Br2": -0.38, "Br3": -0.64}, "mean_basin_volumes_Å3": {"Cs": 39.0, "K": 21.3, "Ce": 18.7, "Br": 38.6}}, "structure": {"cell": {"a": 5.916, "b": 7.537, "c": 9.622, "beta": 107.67}, "sites": [["Cs", "1a", 0, 0, 0], ["K", "2n", 0.3428, 0.5, 0.6852], ["Ce", "1g", 0.5, 0, 0.5], ["Br", "2m", 0.3819, 0, 0.76], ["Br", "2n", 0.2464, 0.5, 0.9998], ["Br", "4o", 0.1815, 0.2648, 0.3672]], "relaxed_in": "r²SCAN+rVV10", "starting_structure": "a calculated one from the Alexandria database"}, "ground_state": {"method": "r²SCAN+rVV10", "program": "our DFT code", "energy_above_hull_meV_per_atom": 29, "magnetic_order": "none"}, "notes_on_the_results": {"notes": ["The remaining notes are on the crystal's structure and ground state.", "The crystal's relaxation began in space group P-1 with 12 atoms in the primitive cell, and ended within 0.03 Å of the higher symmetry of space group P2/m.", "In our runs, under 1% of the halogen-rich crystals that began from a measured structure were metals without moments. So the real crystal may distort, split its valences or take moments, and have a gap, though HSE06 seldom opened one in such a metal's own structure."]}, "run_times": {"this_property": ["Our DFT code, r²SCAN+rVV10 single point with Bader charges (12 atoms, 270 k-points): 75 s on 16 vCPUs (Intel Xeon)."]}}